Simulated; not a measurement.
{"material": "ZrO2 with Ca on 6.25% of the cation sites and compensating vacancies on 3.12% of the O sites, as a (111) film at 0% biaxial strain", "series": ["ZrO2 with n Ca on cation sites and n anion vacancies, in a cell of 32 formula units, as a (111) film at 0% strain: the number n changes", "Fluorite oxides with 2 Ca on cation sites and 2 anion vacancies, in a cell of 32 formula units, as a (111) film at 0% strain: the host changes", "ZrO2 with 2 X on cation sites and 2 anion vacancies, in a cell of 32 formula units, as a (111) film at 0% strain: the element X changes", "ZrO2 with 2 Ca on cation sites and 2 anion vacancies, in a cell of 32 formula units, as a (111) film: the strain changes"], "method": "Plane-wave PAW DFT in our DFT code, with static nuclei, in a neutral periodic cell of 32 formula units, Zr30Ca2O62. Structures were searched with the learned potential PET-MAD, which also proposed the steps, and relaxed on r²SCAN+rVV10's forces at the k-point (¼, ¼, ¼). Values in r²SCAN, PBEsol and LDA are each relaxed again in that functional, on its own lattice, and HSE06's are single points on the r²SCAN+rVV10 structures. Energies, gaps and charges are taken on four k-points that include Γ, after a search for lower electronic states, which also tries spin in the main method, and in the others if the gap is narrow. A gap is between the last filled and the first empty level there, a defect's included. The smooth cutoff is centred at 570 eV, or 510 eV in HSE06. The film is a bulk cell with no surfaces, whose plane is held at this strain from the same composition's stress-free polar phase (positive is tensile). It can stretch and shear out of that plane. The polar phase's long axis is a, its polar and spacer layers alternate along b, and its polar axis is c. Space groups are those of the pure oxides. Each phase was tested for a plateau by relaxing its atoms further, towards 0.001 eV/Å, and then its cell if they moved, and any fall of over 0.5 meV per formula unit was kept. The cations are in one fixed quasi-random arrangement. Coordinations are Hoppe's effective ones, with their weighted bond lengths. PET-MAD tried each compensating vacancy or guest anion on each site in turn, separately in each stress-free phase. With several such vacancies that reaches only a few of their arrangements, so a phase's lowest one may lie several to tens of meV per formula unit under the one that is given. The search for the tetragonal phase leans against forms in which Hf and Zr lose their eighth bond, and of two searches for a sevenfold phase, one that keeps it whole is preferred to one that half collapses. Each rival phase is clamped to the same plane, in the lowest of the orientations that fit it best. The polar phase has the film's named orientation, and is listed again in its own lowest one, which is the fair match for its rivals. Lattices are in the first one's axes. The orientations that are tried follow the pure phase's shape and symmetry, so with dopants or vacancies an untried one can lie lower. Only a second search, over more orientations, found the monoclinic phase. The first search's cell relaxed to a structure nearer to the tetragonal phase, and ended 102.9 meV per formula unit lower in r²SCAN+rVV10. The other methods keep the main one's orientations, which needn't be their lowest, as the functionals differ in how far they favour a denser one. A phase that wasn't found may last in an orientation that fits less well. Two cells' levels are lined up by the mean electrostatic potential at their O atoms. There is no vibrational, surface or interface energy.", "known_errors": ["The checks against measurements give mean differences, for r²SCAN+rVV10 unless another method is named. Our marks were set beforehand. A value's is in brackets, and changes between compositions or stresses have to be within 50% of their size, with 80% going the right way.", "The polar phase's lattice constants, against measured ones of HfO2 with Ce, Y or Zr and of ZrO2: 0.6% off on 16 values (mark 1%). This met our marks.", "The HSE06 gap, against a film of Hf0.5Zr0.5O2: 6% too high on 1 value (mark 10%). This met our marks.", "The tetragonal phase's energy over the monoclinic's at 0 K, against the heats of that change in hot HfO2 and ZrO2: 28% too high on 2 values (mark 30%); the change is 98% off. This missed our marks.", "Whether the dopants with which one lab found a high remanent polarisation (Y, La, Sr, Ba, Nd, Sm and Er) favour polar over monoclinic HfO2, at 6.25%, more than those with a low one (Al, Ga, In, Mg, Co and Ni): 42 of 42 pairs go the right way. This met our marks. The order within either group wasn't tested.", "Which way HfO2's phases move with more Y, Sr, Ba, Mg or Ce, against experiment: 5 of 6 go the right way. This met our marks. The wrong one is Mg's.", "Other dopants weren't checked, nor the effects of vacancies or strain.", "VASP's r²SCAN+rVV10 differs by 6% on 23 energies (of 36 meV per formula unit on average).", "In undoped crystals, on 33 energies (of 47 meV per formula unit on average), the differences from the RPA are 6% for r²SCAN+rVV10, 33% for r²SCAN, 13% for PBEsol, 35% for LDA and 50% for HSE06.", "A doped cell's stress-free phases are searched twice, the second time harder. So a lower form may remain.", "Another quasi-random arrangement of the dopants changed 84 energies between phases by 24% on average, and 28 meV per formula unit at most."], "doubts": ["Some of these results are doubtful; see the notes after them."], "energy_over_the_polar_phase_meV_per_formula_unit": {"monoclinic (P2₁/c)": {"r²SCAN+rVV10": 82.3, "r²SCAN": 79.9, "PBEsol": 74.7, "HSE06": 84.7, "methods_agree_on_the_sign": "yes among these, but the polar phase isn't kept in LDA"}, "antipolar orthorhombic (Pbca)": {"r²SCAN+rVV10": -11.9, "r²SCAN": -10.5, "PBEsol": -9.7, "methods_agree_on_the_sign": "yes among these, but the polar phase isn't kept in LDA"}, "tetragonal (P4₂/nmc)": {"methods_agree_on_the_sign": "yes among these, but the polar phase isn't kept in LDA"}, "best-oriented polar": {"r²SCAN+rVV10": 0.0, "r²SCAN": 0.0, "PBEsol": 0.0, "HSE06": 0.0, "methods_agree_on_the_sign": "too close to tell among these, but the polar phase isn't kept in LDA"}}, "lowest_of_these": {"r²SCAN+rVV10": "tetragonal", "r²SCAN": "tetragonal", "PBEsol": "tetragonal", "HSE06": "tetragonal", "note": "In r²SCAN+rVV10 a cell that isn't counted as its phase lies lower still: the first search's end for the monoclinic phase."}, "changes": {"from": "ZrO2 with Ca on 6.25% of the cation sites and compensating vacancies on 3.12% of the O sites, stress-free", "the monoclinic (P2₁/c) phase's energy over that of the polar phase in the film's named orientation, in meV per formula unit": {"r²SCAN+rVV10": 100.8, "r²SCAN": 115.3, "PBEsol": 111.0, "HSE06": 132.1, "methods_agree_on_the_sign": "yes among these, but the polar phase isn't kept in LDA", "note": "In the other case a cell that this rests on has partly collapsed towards another phase or variant. Its record lists a further doubt on this."}, "the antipolar orthorhombic (Pbca) phase's energy over that of the polar phase in the film's named orientation, in meV per formula unit": {"r²SCAN+rVV10": 1.8, "r²SCAN": 1.5, "PBEsol": 1.6, "HSE06": 1.1, "methods_agree_on_the_sign": "too close to tell among these, but the polar phase isn't kept in LDA", "note": "In the other case a cell that this rests on has partly collapsed towards another phase or variant. Its record lists a further doubt on this."}, "the tetragonal (P4₂/nmc) phase's energy over that of the polar phase in the film's named orientation, in meV per formula unit": {"methods_agree_on_the_sign": "yes among these, but the polar phase isn't kept in LDA", "note": "In the other case a cell that this rests on has partly collapsed towards another phase or variant. Its record lists a further doubt on this."}, "the polar phase's gap, in eV": {"r²SCAN+rVV10": -0.01, "r²SCAN": 0.0, "PBEsol": -0.01, "HSE06": -0.01, "methods_agree_on_the_sign": "too close to tell among these, but the polar phase isn't kept in LDA", "note": "In the other case a cell that this rests on has partly collapsed towards another phase or variant. Its record lists a further doubt on this."}, "the polar phase's last filled and first empty levels, in eV": {"HSE06": [0.0, -0.01]}}, "phases": {"polar orthorhombic (Pca2₁)": {"search": "PET-MAD relaxed 17 starts, of which 17 kept this phase, and r²SCAN+rVV10 refined 1.", "r²SCAN+rVV10": {"a_b_c_A": [5.216, 5.096, 5.147], "angles_deg": [89.8, 89.9, 90.0], "volume_per_cation_site_A3": 34.21, "by_element": {"Ca": {"bond_A": 2.376, "bader_charge_e": 1.6}, "Zr": {"coordination": 6.6, "bond_A": 2.145, "bader_charge_e": 2.69}, "O": {"coordination": 3.4, "bond_A": 2.152, "bader_charge_e": -1.35}}, "mean_anion_shifts_from_fluorite_A": {"tetragonal_along_a": 0.25, "polar_along_c": 0.177, "antipolar_along_c": 0.163}, "mean_stress_in_the_plane_GPa": 0.9, "rms_shift_from_the_pure_phase_A": 0.31}, "r²SCAN": {"a_b_c_A": [5.235, 5.106, 5.159], "angles_deg": [89.8, 89.9, 90.0]}, "PBEsol": {"a_b_c_A": [5.202, 5.085, 5.135], "angles_deg": [89.8, 89.9, 90.0]}, "gap_eV": {"r²SCAN+rVV10": 4.21, "r²SCAN": 4.22, "PBEsol": 3.71, "HSE06": 5.33}, "lowest_sites_found": [{"what": "anion vacancy", "bonded_sites": ["Zr", "Zr", "Zr"], "nearest_dopant_A": 4.4, "nearest_vacancy_A": 5.8}, {"what": "anion vacancy", "bonded_sites": ["Ca", "Zr", "Zr"], "nearest_dopant_A": 2.0, "nearest_vacancy_A": 5.8}]}, "monoclinic (P2₁/c)": {"search": "PET-MAD relaxed 16 starts, of which 4 kept this phase, and r²SCAN+rVV10 refined 5.", "r²SCAN+rVV10": {"a_b_c_A": [5.099, 5.288, 4.986], "angles_deg": [89.4, 93.1, 89.2], "volume_per_cation_site_A3": 33.55, "by_element": {"Ca": {"coordination": 5.8, "bond_A": 2.256, "bader_charge_e": 1.56}, "Zr": {"coordination": 6.5, "bond_A": 2.126, "bader_charge_e": 2.67}, "O": {"coordination": 3.3, "bond_A": 2.128, "bader_charge_e": -1.34}}, "mean_stress_in_the_plane_GPa": -6.6}, "r²SCAN": {"a_b_c_A": [5.123, 5.297, 4.996], "angles_deg": [89.4, 93.0, 89.1]}, "PBEsol": {"a_b_c_A": [5.088, 5.278, 4.97], "angles_deg": [89.4, 93.1, 89.1]}, "gap_eV": {"r²SCAN+rVV10": 3.85, "r²SCAN": 3.95, "PBEsol": 3.47, "HSE06": 4.99}, "last_filled_and_first_empty_levels'_shifts_from_the_polar_phase_eV": {"HSE06": [-0.15, -0.49]}, "lowest_sites_found": [{"what": "anion vacancy", "bonded_sites": ["Ca", "Zr", "Zr"], "nearest_dopant_A": 2.0, "nearest_vacancy_A": 5.8}, {"what": "anion vacancy", "bonded_sites": ["Ca", "Zr", "Zr"], "nearest_dopant_A": 2.0, "nearest_vacancy_A": 5.8}]}, "antipolar orthorhombic (Pbca)": {"search": "PET-MAD relaxed 22 starts, of which 22 kept this phase, and r²SCAN+rVV10 refined 4.", "r²SCAN+rVV10": {"a_b_c_A": [5.261, 5.049, 5.13], "angles_deg": [90.5, 89.6, 90.0], "volume_per_cation_site_A3": 34.06, "by_element": {"Ca": {"coordination": 5.8, "bond_A": 2.314, "bader_charge_e": 1.59}, "Zr": {"coordination": 6.6, "bond_A": 2.143, "bader_charge_e": 2.68}, "O": {"coordination": 3.4, "bond_A": 2.146, "bader_charge_e": -1.35}}, "mean_stress_in_the_plane_GPa": 0.4}, "r²SCAN": {"a_b_c_A": [5.273, 5.062, 5.143], "angles_deg": [90.5, 89.6, 90.0]}, "PBEsol": {"a_b_c_A": [5.248, 5.038, 5.117], "angles_deg": [90.5, 89.6, 90.0]}, "gap_eV": {"r²SCAN+rVV10": 3.97, "r²SCAN": 4.03, "PBEsol": 3.55, "HSE06": 5.1}, "last_filled_and_first_empty_levels'_shifts_from_the_polar_phase_eV": {"HSE06": [-0.14, -0.36]}, "lowest_sites_found": [{"what": "anion vacancy", "bonded_sites": ["Ca", "Zr", "Zr"], "nearest_dopant_A": 2.0, "nearest_vacancy_A": 6.6}, {"what": "anion vacancy", "bonded_sites": ["Ca", "Zr", "Zr"], "nearest_dopant_A": 2.0, "nearest_vacancy_A": 6.6}]}, "tetragonal (P4₂/nmc)": {"search": "PET-MAD relaxed 27 starts, of which 27 kept this phase, and r²SCAN+rVV10 refined 4.", "r²SCAN+rVV10": {"a_b_c_A": [5.123, 5.115, 5.162], "angles_deg": [89.4, 90.8, 90.8], "volume_per_cation_site_A3": 33.81, "by_element": {"Ca": {"coordination": 7.2, "bond_A": 2.373, "bader_charge_e": 1.6}, "Zr": {"coordination": 6.7, "bond_A": 2.153, "bader_charge_e": 2.69}, "O": {"coordination": 3.4, "bond_A": 2.161, "bader_charge_e": -1.35}}, "mean_stress_in_the_plane_GPa": 0.9, "rms_shift_from_the_pure_phase_A": 0.19, "share_of_Hf_and_Zr_with_eight_bonds_of_those_that_vacancies_allow": 0.93}, "r²SCAN": {"a_b_c_A": [5.138, 5.14, 5.185], "angles_deg": [89.1, 90.7, 90.7]}, "PBEsol": {"a_b_c_A": [5.109, 5.107, 5.14], "angles_deg": [89.5, 90.9, 90.8]}, "gap_eV": {"r²SCAN+rVV10": 4.43, "r²SCAN": 4.47, "PBEsol": 3.9, "HSE06": 5.56}, "last_filled_and_first_empty_levels'_shifts_from_the_polar_phase_eV": {"HSE06": [-0.11, 0.12]}, "lowest_sites_found": [{"what": "anion vacancy", "bonded_sites": ["Ca", "Zr", "Zr", "Zr"], "nearest_dopant_A": 2.1, "nearest_vacancy_A": 5.8}, {"what": "anion vacancy", "bonded_sites": ["Zr", "Zr", "Zr", "Zr"], "nearest_dopant_A": 4.3, "nearest_vacancy_A": 5.8}]}, "best-oriented polar": {"search": "PET-MAD relaxed 22 starts, of which 22 kept this phase, and r²SCAN+rVV10 refined 4.", "r²SCAN+rVV10": {"a_b_c_A": [5.216, 5.096, 5.147], "angles_deg": [89.8, 89.9, 90.0], "volume_per_cation_site_A3": 34.21, "by_element": {"Ca": {"bond_A": 2.376, "bader_charge_e": 1.6}, "Zr": {"coordination": 6.6, "bond_A": 2.145, "bader_charge_e": 2.69}, "O": {"coordination": 3.4, "bond_A": 2.152, "bader_charge_e": -1.35}}, "mean_stress_in_the_plane_GPa": 0.9}, "r²SCAN": {"a_b_c_A": [5.235, 5.106, 5.159], "angles_deg": [89.8, 89.9, 90.0]}, "PBEsol": {"a_b_c_A": [5.202, 5.085, 5.135], "angles_deg": [89.8, 89.9, 90.0]}, "gap_eV": {"r²SCAN+rVV10": 4.21, "r²SCAN": 4.21, "PBEsol": 3.71, "HSE06": 5.33}, "last_filled_and_first_empty_levels'_shifts_from_the_polar_phase_eV": {"HSE06": [0.0, 0.0]}}, "non-polar orthorhombic (Pbcn)": {"not_found": "It wasn't found without stress, so it wasn't tried as a film."}}, "r²SCAN+rVV10_structure_of_the_polar_phase": {"cell_A": [[10.433, 0.01, 0.026], [-0.009, 10.192, 0.026], [-0.009, 0.01, 10.294]], "fractional_positions": {"Ca": "0.0084 0.0218 0.0177; 0.2407 0.4989 0.2443", "Zr": "0.0196 0.0054 0.4996; 0.0084 0.2517 0.2633; 0.9850 0.2460 0.7529; 0.0069 0.5212 0.9986; 0.0161 0.5096 0.4948; 0.9890 0.7447 0.2507; 0.9954 0.7342 0.7376; 0.2431 0.0058 0.2502; 0.2314 0.0075 0.7514; 0.2677 0.2418 0.9900; 0.2672 0.2383 0.4886; 0.2427 0.4953 0.7549; 0.2578 0.7478 0.9964; 0.2683 0.7431 0.5006; 0.5174 0.9998 0.9954; 0.5184 0.0085 0.4917; 0.5008 0.2399 0.2382; 0.4873 0.2422 0.7385; 0.4872 0.5041 0.9908; 0.4962 0.4973 0.5042; 0.4810 0.7338 0.2483; 0.4897 0.7476 0.7475; 0.7542 0.0106 0.2492; 0.7398 0.0119 0.7455; 0.7495 0.2461 0.9965; 0.7673 0.2445 0.4965; 0.7350 0.5082 0.2771; 0.7358 0.5064 0.7568; 0.7312 0.7374 0.0244; 0.7614 0.7486 0.5080", "O": "0.1564 0.1602 0.1368; 0.1226 0.1336 0.3780; 0.1404 0.1436 0.6248; 0.1203 0.1579 0.8720; 0.0473 0.4088 0.1574; 0.1440 0.3780 0.4106; 0.0776 0.4040 0.6723; 0.1687 0.4099 0.9290; 0.1162 0.6623 0.1135; 0.1120 0.6439 0.3783; 0.1392 0.6371 0.6214; 0.1141 0.6386 0.8659; 0.0775 0.9148 0.2012; 0.1896 0.9094 0.4326; 0.0716 0.9044 0.6707; 0.1625 0.8988 0.9116; 0.3972 0.1074 0.1210; 0.3767 0.1121 0.3686; 0.3891 0.1144 0.6180; 0.3669 0.1102 0.8710; 0.3909 0.3617 0.1148; 0.4143 0.3553 0.3809; 0.3383 0.3686 0.6227; 0.3949 0.3667 0.8657; 0.3806 0.6206 0.1165; 0.3675 0.6137 0.3826; 0.3906 0.6168 0.6313; 0.3584 0.6157 0.8745; 0.3290 0.8518 0.1626; 0.4332 0.8512 0.4116; 0.3256 0.8515 0.6696; 0.4256 0.8494 0.9131; 0.6437 0.1107 0.1166; 0.6254 0.1407 0.3688; 0.6388 0.1447 0.6201; 0.6090 0.1432 0.8726; 0.6654 0.3498 0.1708; 0.6574 0.4000 0.4315; 0.5774 0.4072 0.6734; 0.6527 0.4014 0.9167; 0.6187 0.6072 0.1355; 0.6156 0.6394 0.3813; 0.6418 0.6427 0.6349; 0.6054 0.6420 0.8837; 0.5938 0.8665 0.1456; 0.6837 0.9052 0.4093; 0.5790 0.9047 0.6584; 0.6886 0.9008 0.9092; 0.8806 0.1659 0.1370; 0.8762 0.1122 0.3791; 0.8901 0.1142 0.6252; 0.8570 0.1192 0.8735; 0.8929 0.3716 0.3814; 0.8258 0.3541 0.6562; 0.8996 0.3736 0.9074; 0.8659 0.6066 0.1362; 0.8640 0.6208 0.3867; 0.8893 0.6061 0.6312; 0.8640 0.6555 0.8857; 0.8449 0.8664 0.1405; 0.9275 0.8507 0.4211; 0.8299 0.8503 0.6745"}}, "notes_on_the_results": {"doubts": ["In LDA the stress-free polar phase wasn't kept, so it has no film.", "The cell that is listed as the polar phase is strongly distorted, and lies 43% of the way to the tetragonal phase. The other energies count from it.", "The cell that is listed as the monoclinic phase is strongly distorted, and lies 30% of the way to the polar phase.", "Of the Hf and Zr that could have eight bonds in the tetragonal cell, fewer keep them in r²SCAN (62%) than in r²SCAN+rVV10 (93%). So that cell has distorted there, and part of the difference between the functionals is one of structure.", "The cell that is listed as the best-oriented polar phase is strongly distorted, and lies 43% of the way to the tetragonal phase."]}, "run_times": ["one phase's search with PET-MAD, and its r²SCAN+rVV10 relaxations in our DFT code, 5 runs (94 atoms): 1,024 to 2,749 s each on 4 vCPUs (AMD EPYC).", "one phase's search with PET-MAD, and its r²SCAN+rVV10 relaxations in our DFT code, 5 runs (94 atoms): 1,686 to 4,144 s each on 8 vCPUs (AMD EPYC).", "tighter r²SCAN+rVV10 relaxations of the phases in our DFT code, 6 runs (94 atoms): 48 to 85 s each on 8 vCPUs (AMD EPYC, AMD EPYC 9755, Intel Xeon).", "one phase's r²SCAN+rVV10 relaxations in our DFT code as a clamped film, with starts and steps from PET-MAD, 6 runs (94 atoms): 139 to 1,591 s each on 8 vCPUs (AMD EPYC, AMD EPYC 9755, Intel Xeon).", "r²SCAN+rVV10 single points in our DFT code, with a search for lower electronic states and Bader charges (94 atoms): 908 s on 8 vCPUs (AMD EPYC).", "the phases, bands and saddle relaxed again in r²SCAN, in our DFT code, with steps from PET-MAD, 2 runs (94 atoms): 80 to 965 s each on 8 vCPUs (AMD EPYC, AMD EPYC 9755).", "tighter r²SCAN relaxations of the phases in our DFT code, 2 runs (94 atoms): 43 to 240 s each on 8 vCPUs (AMD EPYC, AMD EPYC 9755).", "r²SCAN single points in our DFT code, with a search for lower electronic states (94 atoms): 355 s on 8 vCPUs (AMD EPYC).", "the phases, bands and saddle relaxed again in PBEsol, in our DFT code, with steps from PET-MAD, 2 runs (94 atoms): 69 to 742 s each on 8 vCPUs (AMD EPYC, AMD EPYC 9755).", "tighter PBEsol relaxations of the phases in our DFT code, 2 runs (94 atoms): 36 to 139 s each on 8 vCPUs (AMD EPYC, AMD EPYC 9755).", "PBEsol single points in our DFT code, with a search for lower electronic states (94 atoms): 272 s on 8 vCPUs (Intel Xeon).", "the phases, bands and saddle relaxed again in LDA, in our DFT code, with steps from PET-MAD (94 atoms): 126 s on 8 vCPUs (AMD EPYC 9755).", "HSE06 single points in our DFT code, with a search for lower electronic states, 2 runs (94 atoms): 48 to 52 s each on one H100."]}